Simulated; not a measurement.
{"title": "A matched pair for the selective deposition of TiN: TiBr₄, with BuSH as the inhibitor, on Cu(111) and on SiO₂", "precursor": "TiBr₄ [titanium tetrabromide]", "inhibitor": "BuSH [butanethiol]", "co-reactant": "NH₃ [ammonia]", "series": ["Selective deposition: TiBr₄ [titanium tetrabromide], after BuSH [butanethiol], on two surfaces. The first is each member in turn, and the second is amorphous SiO₂ with 4.1 OH per nm²", "Selective deposition: each precursor, after BuSH [butanethiol], on two surfaces. The first is bare Cu(111), and the second is amorphous SiO₂ with 4.1 OH per nm²"], "method": "Plane-wave PAW DFT, on periodic slabs. Learned potentials quenched any glass and proposed the poses and paths, and r²SCAN+rVV10 refined the lowest, so it gives the structures, bond lengths and charges. The other functionals' energies are single points on those structures, with hybrids only where the slab has a gap. A lower pose or path may exist, and only a few sorts of first reaction were searched. On a layer those were up to three sorts at what is left of the surface, and one attack on the inhibitor.", "known_errors": "Such calculations failed our test of whether they predict a measured selectivity. A kinetic rule, which we fixed beforehand, turned their energies into a call of growth on one surface, on the other, or with no selectivity. It was right for 22 of 50 published cases (44%), where always saying “no selectivity” is right for 25. Of the 25 selective cases it got 6 and had 3 backwards, and it called 9 of the other 25 selective. Where all the functionals agreed it was right for 19 of 38. On 24 further cases it got 11, as does that same guess. This tests the slabs, the energies and that rule together, and says nothing of any one energy's accuracy. The simpler comparisons of rates that are given here weren't tested themselves, and neither they nor the methods' agreement should be read as a forecast of whether or where a film grows. Each surface is one small, ideal patch, which is taken to stay as it is. A rate is that of the most reactive site that was found, however scarce, so a face with few such sites can seem as reactive as one with many. Steps, grain boundaries, dirt, later reactions, the precursor's decomposition in the gas and the growth of nuclei are left out, so a ratio of first steps' rates isn't a film's selectivity. This method's transition states missed our check against measurements: r²SCAN+rVV10 put 18 of 19, mostly of small molecules on silicon and metals, lower against the gas than experiments do, and was off by 0.38 eV on average (76% of their mean size, or 3.7 decades in a rate at 250 °C), and rev-vdW-DF2 by 0.30 eV (59%). A second check judged r²SCAN+rVV10's mean errors by pass marks that we fixed beforehand. Its measurements are mostly of small molecules, and its desorptions mostly of weakly bound ones, near 200 K. The 55 free-energy barriers to desorption from metals were 22% off, mostly too high, which passes, but is no better than guessing one value for all (rev-vdW-DF2 was 30% off, mostly too low, and misses). Without Au and Ag r²SCAN+rVV10's error is 32%, which would miss. The 31 on bare oxides and graphite were 18% off, which passes (rev-vdW-DF2 was 29% off, and misses). The 20 prefactors of desorption were 1.5 decades off, mostly too high, which only just passes, but is no better than guessing one value for all. The 16 free-energy barriers to a first reaction on metals were 26% off, mostly too low, which misses (rev-vdW-DF2 was 26% off, mostly too low, and misses). The 14 free-energy barriers to a layer's decomposition on metals were 51% off, mostly too high, which misses, and is no better than guessing one value for all (rev-vdW-DF2 was 50% off, and misses). The worst was four times too high, in a perfect layer that left its fragments no free site, and 3 more layers gave no value. The 10 chances that a precursor reacts at a collision were 4.2 decades off, too high in 8, which misses, and is no better than guessing one value for all (rev-vdW-DF2 was 4.0 decades off, too high in 8, and misses). About half of those references are our estimates from the dose that saturates a face, whereas the calculation is for its best site. The 12 chances that H₂ or CH₄ reacts at a collision with a metal were 1.6 decades off, too high in 12, which passes (rev-vdW-DF2 was 1.0 decades off, too high in 10, and passes). The 43 full layers' densities were 27% off, which misses. On metals the outcome was right for 42 of 43 molecules that react on heating, and 18 of 27 that leave whole, which misses. Another 5 of its slowest cases hadn't ended. No rate was checked for a precursor of Mo, Ru or Hf, on a native oxide, or for any precursor on a layer. The SiO₂ slab isn't in its lowest form. The values here count from the slab as it was prepared, unless they say otherwise.", "definitions": "Energies are electronic ones, in eV, with no zero-point term. A binding energy, a top and a reaction energy count from the surface and the molecule apart, and are negative where they lie lower. A reaction's top is its highest saddle, or what stands in for one, and its products may lie higher still. Its barrier is that top above the whole molecule's bound state, as it's given. No barrier was searched between that state and the gas or a path's start, so the desorption barrier is taken as the binding's size. A reaction's values are those of the site where its path was followed, and its product may lie lower at another. A table of the fastest reaction's rates takes each method's own fastest at each temperature. But on a layer each reaction's way in from the gas was followed too, and gives the top where it's the harder step. A layer's loss counts from the intact layer, with any co-reactant apart. It's that of one of the better-held molecules, so a weaker one may go sooner, and the last ones later. A method that has no value for it is given r²SCAN+rVV10's in the fates. Those and the uptakes are a freshly dosed layer's, before any co-reactant. A star marks what is bound to the surface, and ·H a molecule or ligand that has taken up a hydrogen.", "rates": {"about": "Rates are by transition-state theory, from each named method's energies on r²SCAN+rVV10's structures, with a value for each temperature. The spread is the range of the methods' logarithms. rev-vdW-DF2 and optB88-vdW are close kin, so their agreement shows little. Gases are ideal, with their translation, rigid rotation, symmetry number and spin. Calculated vibrations are r²SCAN+rVV10's harmonic ones, of the whole molecule and of the surface's light atoms that it engages. A small imaginary one counts as real, and any under 50 cm⁻¹ is raised to that. Vibrations from the clean face are r²SCAN+rVV10's harmonic ones for the same sort of state without the inhibitor, so they leave out any entropy that crowding takes. Estimated vibrations come from a rule of ours, which turns a gas's rigid motions into soft vibrations and is fitted to calculated ones, so their prefactors are only typical ones. On 919 calculated states, most of them outside that fit, it misses the free energy's thermal part by 12% on average (about 13-fold in a rate at 280 °C), and by far more with bulky ligands, so it's shifted to match a like calculated state where there is one. Every site is taken to cover 0.2 nm², to match the calculated one, to ignore its neighbours and to trap each molecule that strikes it while it's empty. Desorption follows from that by detailed balance. “At once” marks a constant over kT/h, about 10¹³ s⁻¹, where this theory fails and no spread is given. A reaction's rate is how fast an unreacted site is converted for good, if that were its only reaction. A product can fall back until its by-product leaves, or until a further step uses it up, which is assumed to take a second. Only the time that a site spends unreacted is counted, so a rate can exceed that step's. A layer's group that leaves as a molecule counts as lost only once it's in the gas. An H atom that splits off an arriving molecule on a metal is assumed not to return. The rate includes the wait for a molecule, so it can't exceed the collisions, and methods that all reach that limit may still differ on the barrier. Tunnelling, other conformers and a weakly bound molecule's free gliding are left out, so the spread isn't the whole error. These are single steps on an ideal face, and not rates of growth.", "celsius": [250, 400, 550], "pressures_Pa": {"precursor": 10, "inhibitor": 100, "co-reactant": 100}}, "surfaces": {"Cu(111)": {"is": "bare Cu(111)", "work_function_eV": {"r²SCAN+rVV10": 4.93}}, "SiO₂": {"is": "amorphous SiO₂ with 4.1 OH per nm²", "note": "This is one patch of 1.5 nm² of one glass, whose sites differ from each other and from other patches'. It has strained small rings, and hollows about 5 Å deep.", "its_form_here": "These are the values of another form of the surface, 0.02 eV below the prepared one in r²SCAN+rVV10, to which it relaxed once a molecule was taken off.", "slab's_band_edges_from_the_vacuum_eV": {"r²SCAN+rVV10": {"highest_filled": -7.92, "lowest_empty": -1.74}, "HSE06-D3(BJ)": {"highest_filled": -8.86, "lowest_empty": -1.55}}}}, "precursor_on_the_clean_surfaces": {"Cu(111)": {"cell": "0.88 nm², 64 atoms before the gas, 4×4 k-points and 510 eV", "whole_molecule": {"held_by": "1 bond between its Ti and the face's Cu and 6 bonds between its Br and the face's Cu", "shortest_distances_Å": {"its Ti to the face's Cu": 2.32, "its Br to the face's Cu": 2.55}, "its_most_stretched_bond": "Ti–Br, by 11%", "bader_charge_of_the_bound_molecule_e": -0.5, "binding_energy_eV": {"r²SCAN+rVV10": -1.97, "rev-vdW-DF2": -1.31, "optB88-vdW": -1.33, "spread": "0.66 eV (34%)"}, "vibrations": "calculated", "desorption": {"log10_prefactor_per_second_at_400_C": 16.6, "log10_rate_constant_per_second": {"r²SCAN+rVV10": [-1.0, 3.0, 5.4], "rev-vdW-DF2": [5.3, 7.8, 9.4], "optB88-vdW": [5.1, 7.7, 9.3], "spread": [6.3, 4.8, 4.0]}}}, "fastest_reaction_by_r²SCAN+rVV10_at_400_C": {"equation": "TiBr₄ → TiBr₃* + Br*", "doubts": ["Some of these results are doubtful; see the notes after them."], "sort": "scission of its Ti–Br bond", "lengths_at_its_top_Å": {"Ti–Br, parting": 3.02}, "bader_charge_of_the_gas's_atoms_at_its_end_e": -0.39, "reaction_energy_eV": {"r²SCAN+rVV10": -1.98, "rev-vdW-DF2": -1.34, "optB88-vdW": -1.38, "spread": "0.64 eV (32%)"}, "vibrations": "calculated", "log10_prefactor_per_second_at_400_C": 12.6, "notes_on_the_results": {"doubts": ["By r²SCAN+rVV10 at 400 °C its product mostly falls back, so its rate rests on the assumed further step, and would be higher if that is quicker, as when its parts move apart on the metal or one of them desorbs.", "A path with a saddle 0.15 eV lower was passed over, for its poorer product or its other stages."]}}}}, "inhibitor_on_the_clean_surfaces": {"Cu(111)": {"cell": "0.88 nm², 64 atoms before the gas, 4×4 k-points and 510 eV", "whole_molecule": {"held_by": "1 bond between its S and the face's Cu", "shortest_distances_Å": {"its S to the face's Cu": 2.34}, "bader_charge_of_the_bound_molecule_e": 0.05, "binding_energy_eV": {"r²SCAN+rVV10": -1.14, "rev-vdW-DF2": -0.9, "optB88-vdW": -1.0, "spread": "0.24 eV (21%)"}, "vibrations": "calculated", "desorption": {"log10_prefactor_per_second_at_400_C": 17.0, "log10_rate_constant_per_second": {"r²SCAN+rVV10": [7.0, 9.3, 10.7], "rev-vdW-DF2": [9.3, 11.1, 12.1], "optB88-vdW": [8.4, 10.4, 11.6], "spread": [2.3, 1.8, 1.4]}}}, "fastest_reaction_by_r²SCAN+rVV10_at_400_C": {"equation": "BuSH → SBu* + H*, by S–H scission", "doubts": ["Some of these results are doubtful; see the notes after them."], "sort": "scission of its S–H bond", "lengths_at_its_top_Å": {"S–H, parting": 1.67}, "bader_charge_of_the_gas's_atoms_at_its_end_e": -0.68, "vibrations": "calculated", "log10_prefactor_per_second_at_400_C": 13.2, "notes_on_the_results": {"doubts": ["By r²SCAN+rVV10 at 400 °C its H could return within a second, so its rate holds only if that H is carried off.", "Its reaction energy is that of a lower form of the product, to which no way was calculated."]}}, "other_reactions": [{"equation": "BuSH → SH* + C₄H₉*", "doubts": ["Some of these results are doubtful; see the notes after them."], "notes_on_the_results": {"doubts": ["At 400 °C its product mostly falls back.", "Its reaction energy is that of a lower form of the product, to which no way was calculated."]}}]}, "SiO₂": {"cell": "1.45 nm², 101 atoms before the gas, 1×1 k-points and 540 eV", "whole_molecule": {"shortest_distances_Å": {"its S to the face's H": 2.17}, "bader_charge_of_the_bound_molecule_e": 0.09, "binding_energy_eV": {"r²SCAN+rVV10": -0.94, "rev-vdW-DF2": -0.9, "optB88-vdW": -1.14, "HSE06-D3(BJ)": -1.03, "ωB97M-V": -0.94, "spread": "0.24 eV (26%)"}, "vibrations": "calculated", "desorption": {"log10_prefactor_per_second_at_400_C": 17.2, "log10_rate_constant_per_second": {"r²SCAN+rVV10": [9.5, 11.2, 12.3], "rev-vdW-DF2": [9.9, 11.6, 12.6], "optB88-vdW": [7.5, 9.7, 11.1], "HSE06-D3(BJ)": [8.6, 10.6, 11.8], "ωB97M-V": [9.5, 11.3, 12.3], "spread": [2.4, 1.9, 1.5]}}}, "fastest_reaction_by_r²SCAN+rVV10_at_400_C": {"equation": "OH* + BuSH → SBu* + H₂O", "sort": "condensation of its S–H with the face's O–H group", "lengths_at_its_top_Å": {"S–H, parting": 1.68, "Si–O, parting": 1.74, "H–O, forming": 1.16, "Si–S, forming": 2.47}, "desorption_barrier_of_the_by_product_eV": {"r²SCAN+rVV10": 0.2, "rev-vdW-DF2": 0.06, "optB88-vdW": 0.13, "HSE06-D3(BJ)": 0.06, "ωB97M-V": 0.17, "spread": "0.14 eV (70%)"}, "vibrations": "calculated", "log10_prefactor_per_second_at_400_C": 11.9}, "other_reactions": [{"equation": "BuSH → SBu* + H*, by S–H scission, opening one of the face's Si–O bonds", "notes_on_the_results": {"doubts": ["At 400 °C its product mostly falls back.", "A path with a saddle 0.12 eV lower was passed over, for its poorer product or its other stages."]}}]}}, "inhibitor_layers": {"Cu(111)": {"form": "a layer of C₄H₉S from BuSH, held by S–Cu bonds (BuSH → C₄H₉S* + ½ H₂)", "molecules_in_the_cell": 9, "molecules_per_nm2": 6.1, "height_Å": 7.9, "bonds_to_the_face": {"S–Cu": {"for_each_molecule": 3.0, "mean_Å": 2.31}}, "share_of_the_face_hidden_from_above": 0.97, "widest_opening_from_above_Å": 0.4, "widest_opening_with_one_missing_Å": 2.2, "energy_of_adding_the_first_eV": {"r²SCAN+rVV10": -1.59, "rev-vdW-DF2": -1.2, "optB88-vdW": -1.23, "spread": "0.39 eV (25%)"}, "loss_by_heat": {"equation": "C₄H₉S* → C₄H₉* + S*", "doubts": ["Some of these results are doubtful; see the notes after them."], "reaction_energy_eV": {"r²SCAN+rVV10": 1.39, "rev-vdW-DF2": 1.29, "optB88-vdW": 1.25, "spread": "0.14 eV (10%)"}, "vibrations": "calculated and estimated", "log10_rate_of_crossing_its_top_per_molecule_per_second": {"r²SCAN+rVV10": [-1.6, 1.6, 3.7], "rev-vdW-DF2": [-0.5, 2.5, 4.4], "optB88-vdW": [-0.3, 2.7, 4.6], "spread": [1.3, 1.1, 0.9]}, "notes_on_the_results": {"doubts": ["By r²SCAN+rVV10 at 400 °C its product mostly falls back, so its rate of crossing is an upper limit on its decomposing by this path.", "In C₄H₉S* → C₄H₉* + S* nothing was followed to the gas. Its products lie where the path ended, which may be far above their lowest places. So the molecule may decompose nearly as fast as it crosses that top."]}}, "loss_by_NH₃": {"equation": "C₄H₉S* + NH₃ → BuSH + NH₂*", "doubts": ["Some of these results are doubtful; see the notes after them."], "reaction_energy_with_the_by_product_in_the_gas_eV": {"r²SCAN+rVV10": 2.44, "rev-vdW-DF2": 2.21, "optB88-vdW": 2.37, "spread": "0.23 eV (9%)"}, "vibrations": "calculated", "log10_rate_per_molecule_per_second": {"r²SCAN+rVV10": [-15.4, -10.5, -7.8], "rev-vdW-DF2": [-13.3, -9.6, -7.5], "optB88-vdW": [-14.7, -10.0, -7.4], "spread": [2.1, 0.9, 0.4]}, "notes_on_the_results": {"doubts": ["A stretch of its way has no located saddle, and a higher one may lie there.", "This is of NH₃'s binding. No bound state of the whole molecule was found."]}}}, "SiO₂": {"form": "a layer of C₄H₉S from BuSH, held by S–Si bonds, in place of some of the face's OH (BuSH + OH* → C₄H₉S* + H₂O)", "molecules_in_the_cell": 5, "molecules_per_nm2": 3.4, "height_Å": 3.5, "bonds_to_the_face": {"S–Si": {"for_each_molecule": 1.0, "mean_Å": 2.11}}, "share_of_the_face_hidden_from_above": 0.94, "widest_opening_from_above_Å": 1.6, "widest_opening_with_one_missing_Å": 2.4, "face's_protons_left_in_the_cell": {"O–H": 1}, "energy_of_adding_the_first_eV": {"r²SCAN+rVV10": 0.24, "rev-vdW-DF2": 0.19, "optB88-vdW": 0.06, "HSE06-D3(BJ)": 0.06, "ωB97M-V": 0.2, "spread": "0.18 eV (75%)"}, "notes_on_the_results": {"doubts": ["By r²SCAN+rVV10 this form wouldn't be taken up in 100 s at 100 Pa and then stay for a second, between 100 and 300 °C, so the layer may not form.", "At 200 °C, with the inhibitor at 100 Pa and what it gives off at 0.1 Pa, this layer's free energy is about 1.7 eV a cell above that of the clean face, by r²SCAN+rVV10 and a lone molecule's thermal terms. So it would fill only with more of the inhibitor, or less of that gas."]}}}, "precursor_on_a_full_layer": {"Cu(111)": {"note": "These take the layer as given, though r²SCAN+rVV10 doesn't show it to stay at 400 or 550 °C.", "cell": "1.48 nm², with 234 atoms in the slab and its layer, 2×2 k-points and a cutoff of 510 eV", "whole_molecule": {"held_by": "no bond or hydrogen bond, going by distances", "shortest_distances_Å": {"its Ti to an inhibitor's H": 3.14}, "height_of_its_Ti_above_the_undisturbed_layer's_highest_heavy_atom_Å": 3.9, "bader_charge_of_the_bound_molecule_e": -0.29, "binding_energy_eV": {"r²SCAN+rVV10": -0.57, "rev-vdW-DF2": -0.51, "optB88-vdW": -0.67, "spread": "0.16 eV (28%)"}, "vibrations": "estimated", "desorption": {"log10_rate_constant_per_second": {"r²SCAN+rVV10": [12.7, "at once", "at once"], "rev-vdW-DF2": ["at once", "at once", "at once"], "optB88-vdW": [11.6, 12.8, "at once"]}}}}, "SiO₂": "It wasn't calculated, since this layer isn't shown to stay at any of these temperatures, by any of the methods."}, "precursor_on_a_layer_with_one_molecule_missing": {"Cu(111)": {"note": "These take the layer as given, though r²SCAN+rVV10 doesn't show it to stay at 400 or 550 °C.", "cell": "1.48 nm², with 220 atoms in the slab and its layer, 2×2 k-points and a cutoff of 510 eV", "not_searched": ["The products of scission of its Ti–Br bond didn't keep their bonds as DFT relaxed them."], "whole_molecule": {"held_by": "no bond or hydrogen bond, going by distances", "shortest_distances_Å": {"its Br to an inhibitor's H": 2.99}, "height_of_its_Ti_above_the_undisturbed_layer's_highest_heavy_atom_Å": 1.6, "bader_charge_of_the_bound_molecule_e": -0.35, "binding_energy_eV": {"r²SCAN+rVV10": -0.86, "rev-vdW-DF2": -0.71, "optB88-vdW": -0.97, "spread": "0.26 eV (30%)"}, "vibrations": "estimated", "desorption": {"log10_prefactor_per_second_at_400_C": 16.8, "log10_rate_constant_per_second": {"r²SCAN+rVV10": [9.8, 11.4, 12.4], "rev-vdW-DF2": [11.3, 12.5, "at once"], "optB88-vdW": [8.8, 10.6, 11.7], "spread": [2.5, 1.9, null]}}}}, "SiO₂": "It wasn't calculated, since this layer isn't shown to stay at any of these temperatures, by any of the methods."}, "comparison": {"about": "These are calculated steps on ideal slabs, and no forecast of whether or where a film grows, even where the methods agree. A rule that we built on such steps called 22 of 50 published cases of selective deposition rightly (44%), where always saying “no selectivity” gets 25. What follows comes from the same states as the rates above. The precursor's uptake is how often an empty site gains it for at least a second. Where the bound molecule stays that long, every collision is assumed to count, less any that a calculated saddle before that state turns back. Otherwise it's the collisions times the chance of its likeliest reaction that leaves its central atom there. It has a range where a product can fall back or carry that atom off, or where the whole molecule, if it ignored its neighbours, would fill most sites but leaves within a second, as the further step that uses that state up takes a second or no time. Where r²SCAN+rVV10 has a by-product leave within that second, its calculated exit is the further step, and gives no range. By our own criterion the inhibitor stays where a lone molecule takes the layer's form within 100 s at 100 Pa, and then can't return to the gas within a second. A form that loses an H to a metal, or an acidic one to a bare metallic nitride's N or a metal's adsorbed O (whose hop to the metal is assumed), stays instead unless it's over 0.2 eV uphill in free energy, with that H adsorbed or gone as H₂ at 0.1 Pa, and always where we lack the H's energy. The layer is then taken to be complete, unless heat removes one of its molecules, or takes one over the top of a scission on a metal (other than a β hydrogen's), within a second, which may only thin it, and the precursor then has no rate. Nor has it where a form that wouldn't last crosses such a top, or loses one of two fragments other than H, sooner than it returns to the gas. Otherwise, where no form stays the surface is taken to be clean, though a few molecules may still break there, and where only another form does, whose layer wasn't calculated, the precursor has no rate. A layer is full by our own cut-off on what a further molecule gains, and a missing molecule's site is as it was before the inhibitor came. Further bonds, cross-links and reactions of a molecule's leftover ligands are left out, and only a few sorts of loss were searched. A form that has given off a by-product is assumed not to return, though on a hydroxylated oxide it might, by taking a neighbouring OH's proton.", "the_inhibitor's_fate": {"Cu(111)": {"r²SCAN+rVV10": ["stays", "may decompose", "thins or decomposes"], "rev-vdW-DF2": ["stays", "thins or decomposes", "thins or decomposes"], "optB88-vdW": ["stays", "thins or decomposes", "thins or decomposes"]}, "SiO₂": {"r²SCAN+rVV10": ["reacts too slowly to stay", "reacts too slowly to stay", "reacts too slowly to stay"], "rev-vdW-DF2": ["reacts too slowly to stay", "reacts too slowly to stay", "reacts too slowly to stay"], "optB88-vdW": ["reacts too slowly to stay", "reacts too slowly to stay", "reacts too slowly to stay"], "HSE06-D3(BJ)": ["reacts too slowly to stay", "reacts too slowly to stay", "reacts too slowly to stay"], "ωB97M-V": ["reacts too slowly to stay", "reacts too slowly to stay", "reacts too slowly to stay"]}}, "log10_of_the_precursor's_uptake_on_Cu(111)_over_that_on_SiO₂": {"without the inhibitor": {"r²SCAN+rVV10": [2.7, "0.9 to 3.2", "-1.3 to 3.4"], "rev-vdW-DF2": ["-0.4 to 4.0", "-2.9 to 4.2", "-4.4 to 4.2"], "optB88-vdW": ["-1.4 to 2.7", "-3.6 to 3.1", "-5.0 to 3.4"], "spread": [4.1, 4.5, 3.7]}}, "at_400_C": {"the inhibitor": "By r²SCAN+rVV10, on Cu(111) the inhibitor may decompose, and on SiO₂ it reacts too slowly to stay. On Cu(111) the layer's form lasts only if the H that it loses is carried off. On Cu(111) heat breaks up a better-held molecule of the layer in very roughly 10^-2 s (C₄H₉S* → C₄H₉* + S*, +1.4 eV), though its fragments lie so high, where its path ended, that they would nearly always rejoin. What that leaves can differ from the calculated gap.", "without the inhibitor": "By r²SCAN+rVV10, on Cu(111) the precursor is taken up by reacting (TiBr₄ → TiBr₃* + Br*), at about 10^2 s⁻¹, or at about 10^4 s⁻¹ if the whole molecule, which fills most sites but leaves within a second, is used up at once. On Cu(111) that uptake is an empty site's, but most sites hold the whole molecule, and so react at about 10^1 s⁻¹. On Cu(111) that reaction may have an easier way than the one that is given, so the rate may be too low. On SiO₂ the precursor is taken up by reacting (O–H* + TiBr₄ → O–TiBr₃* + HBr), at about 10^1 s⁻¹. On SiO₂ part of that reaction's way has no calculated top, so the rate may be too high. On SiO₂ that reaction may have an easier way than the one that is given, so the rate may be too low. Its calculated uptake is left undecided between the two by all 3 methods. It's over 1 s⁻¹ on both by r²SCAN+rVV10."}}}